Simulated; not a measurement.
{"formula": "MnPd2Zn", "space_group": "I4/mmm", "property": "relaxed structure and formation energy", "method": {"name": "r²SCAN", "program": "dft", "known_error": "On magnetic metals in our tests, it missed measured formation enthalpies by 0.08 eV per atom and volumes by 2% on average. Its competing phases and elements may have used any of our builds. Put on one zero, their energies agreed within 0.13 meV per atom in nine of ten, but about one magnetic run in fifty ended in another state."}, "notes": ["A learned potential took the relaxation's first steps, and DFT finished it. No distortion of lower symmetry was looked for, except any that an order of spins or orbitals brings, so the crystal may be unstable against one.", "The hull is built from a list of measured and predicted phases of these elements, in the same method. Most of those were relaxed by a learned potential and then loosely by DFT, which in a few left the potential's cell as it was.", "In our tests the cohesive energies of 22 transition metals missed by 0.4 eV per atom on average, and a compound carries its elements' errors in proportion.", "The states at the Fermi level are averaged over about 0.1 eV.", "The formation energy is relative to antiferromagnetic δ-Mn (lower in r²SCAN than its usual form), fcc Pd (ferromagnetic in r²SCAN, unlike the real metal; the moments lower that metal by about 10 meV per Pd atom) and hcp Zn.", "r²SCAN can give a metal moments that are too large, or that the real one lacks, and can choose the wrong order."], "structure": {"cell": {"a": 4.063, "c": 6.955}, "sites": [["Mn", "2a", 0, 0, 0], ["Pd", "4d", 0, 0.5, 0.25], ["Zn", "2b", 0, 0, 0.5]], "relaxed_in": "r²SCAN", "before_relaxation": {"source": "a calculated one from the Open Quantum Materials Database", "space_group": "I4/mmm", "cell": {"a": 4.116, "c": 6.928}, "sites": [["Mn", "2a", 0, 0, 0], ["Pd", "4d", 0, 0.5, 0.25], ["Zn", "2b", 0, 0, 0.5]]}}, "values": {"formation_energy_eV_per_atom": -0.566, "energy_above_hull_meV_per_atom": 4, "cohesive_energy_eV_per_atom": 3.79, "band_gap_eV": 0.0, "states_at_fermi_level_per_eV_per_atom": 0.15, "unenhanced_sommerfeld_coefficient_mJ_per_K2_per_mol_of_atoms": 0.36, "density_g_per_cm3": 9.64, "volume_Å3_per_atom": 14.35, "magnetic_order": "antiferromagnetic", "kind_of_order_is_decided_in_this_method": true, "net_moment_μB_per_formula_unit": 0.0, "dimensions_of_bonding": 3, "is_polar": false, "nearest_neighbours_Å": {"Mn–Pd": 2.67, "Pd–Zn": 2.67}, "neighbours": {"Mn": "8 Pd at 2.67 Å and 4 Zn at 2.87 Å [cuboctahedron]", "Pd": "4 Mn at 2.67 Å, 4 Zn at 2.67 Å and 4 Pd at 2.87 Å [cuboctahedron]", "Zn": "8 Pd at 2.67 Å and 4 Mn at 2.87 Å [cuboctahedron]"}, "lowest_mixture_of_other_formulas": [{"formula": "MnPd", "space_group": "P4/mmm", "share_of_atoms": 0.5, "formation_energy_eV_per_atom": -0.544, "structure_is_from": "the Materials Project"}, {"formula": "PdZn", "space_group": "P4/mmm", "share_of_atoms": 0.5, "formation_energy_eV_per_atom": -0.596, "structure_is_from": "the Materials Project"}], "energy_above_that_mixture_meV_per_atom": 4}, "notes_on_the_results": {"notes": ["No other structure of this formula was found to lie lower.", "Its electrons could fill whole bands, but these overlap the next by at least 1.59 eV."]}, "run_times": {"relaxation_and_ground_state": ["The learned potential PET-OMat, first guess at the structure, which DFT may not use (4 atoms): 9 s on 4 vCPUs (Intel Xeon).", "r²SCAN single point, 9 runs (spin-polarised): from 6 s (4 atoms, 144 k-points) to 30 s (16 atoms, 200 k-points, light settings) on 4 vCPUs (AMD EPYC), summing to 2.5 min.", "r²SCAN single point, 2 runs (spin-polarised, light settings): 9 s (8 atoms, 500 k-points) and 10 s (16 atoms, 216 k-points) on 16 vCPUs (AMD EPYC).", "r²SCAN relaxation (4 atoms, 9×9×9 k-mesh, spin-polarised, 6 steps): 18 s on 4 vCPUs (AMD EPYC).", "r²SCAN relaxation, 2 runs (spin-polarised): 12 s (8 atoms, 384 k-points, 6 steps) and 16 s (4 atoms, 3,888 k-points, 4 steps) on 16 vCPUs (AMD EPYC).", "r²SCAN single point with band energies (8 atoms, 720 k-points, bands at 175 k-points, spin-polarised): 18 s on 16 vCPUs (AMD EPYC).", "Together these used 29 vCPU-minutes."]}}